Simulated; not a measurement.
{"formula": "HfTiSi2", "space_group": "Pmn2_1", "property": "optical response and colour of a metal", "method": {"name": "r²SCAN", "program": "dft", "known_error": "In our tests on 21 metals, its reflectance near 633 nm missed the measured one by 4 percentage points in the median, but by 19 to 28 in copper, TiN and AuAl₂, and in an earlier test by 38 in VN."}, "notes": ["The spectrum is that of independent particles, without local fields or spin–orbit coupling. The free electrons' damping isn't calculated, but taken as 0.1 eV. The transitions between bands are smeared by 0.1 eV, and their lifetimes, which would smooth peaks and dips, are left out.", "A reflectance is a flat surface's at normal incidence, and the colour is that of its mirror reflection in daylight. They and ε are means over polarisations. The film is free-standing and has that mean ε, and the sunlight is AM1.5G. The sphere is far smaller than the wavelength, and a value for a range is a mean over photon energy.", "The lowest plasmon is taken as the first energy at which ε₁ rises through zero with an ε₂ under 2, or under 5 if that zero is sharp. The strongest peak of energy loss can lie far higher. Over 8 eV ε₁ often grazes zero, so the plasmon can be many eV wide, and another zero could have counted. Its energy hasn't been tested against measurement."], "structure": {"cell": {"a": 3.7, "b": 6.686, "c": 5.124}, "sites": [["Hf", "2a", 0, 0.0751, 0], ["Ti", "2a", 0, 0.5748, 0.2468], ["Si", "2a", 0, 0.22, 0.5146], ["Si", "2a", 0, 0.6927, 0.732]], "relaxed_in": "r²SCAN", "starting_structure": "a calculated one from the Open Quantum Materials Database"}, "values": {"unscreened_plasma_energy_of_free_electrons_eV": 2.58, "polarisation_of_plasmon_and_onset": "none, as they are those of the mean ε", "lowest_plasmon_eV": 18.91, "interband_onset_eV": null, "reflectance_percent": {"450 nm": 45, "550 nm": 48, "633 nm": 51, "650 nm": 52}, "permittivity_at_633_nm": {"ε1": 1.4, "ε2": 18}, "interband_ε2": {"0.5 eV": 71, "0.75 eV": 47, "1 eV": 38, "1.25 eV": 31, "1.5 eV": 26, "2 eV": 18, "3 eV": 13, "5 eV": 12}, "colour_CIELAB": {"L*": 75, "a*": 0, "b*": 4, "C*": 4}, "sunlight_absorbed_by_an_opaque_piece_percent": 45, "daylight_through_a_10_nm_film_percent": 27, "width_of_hyperbolic_range_eV": 0.0, "absorption_of_a_small_sphere_in_water_um2_per_um3": {"400 to 700 nm": 15, "700 to 1350 nm": 4.9}, "mean_interband_ε2_from_800_to_2500_nm": 40}, "ground_state": {"method": "r²SCAN", "program": "dft", "energy_above_hull_meV_per_atom": 11, "magnetic_order": "none"}, "notes_on_the_results": {"notes": ["The mean ε₁ first rises through zero at 0.31 eV, but with an ε₂ of 100 that is too damped to count as a plasmon. The lowest zero that is sharp, or has little loss, is the plasmon at 18.91 eV.", "The mean ε₂ of the transitions between bands is already over 1 at 0.3 eV, the lowest energy that is looked at, so no onset is given. A clear window, in which it stays under 1 just above the plasmon, is looked for only where the plasmon lies under 5 eV.", "At 633 nm, depending on the polarisation, it reflects 51% along a, 50% along b and 52% along c, a contrast of 2 points.", "The absorption of a small sphere of it in water has no strong, clear peak between 0.5 and 5 eV, but rises to 39 μm² per μm³ by 5 eV. The sphere's plasmon needs ε₁ near −3.5 and a small ε₂.", "From 5.29 eV to 6.37 eV, ε₁ is negative for one polarisation and positive for another, and that is the widest of several such stretches. But to count as hyperbolic it has to be larger in size than ε₂ in both, and no such range is 0.05 eV wide. Within that stretch it comes nearest at 5.48 eV, where ε is −1.9 + 13i along a, −0.35 + 13i along b and 1.7 + 11i along c."]}, "run_times": {"this_property": ["r²SCAN single point with independent-particle optics (8 atoms, 450 k-points, 225-point k-mesh for the optics, 106 bands, k·p interpolation between the k-points): 67 s on 4 vCPUs (AMD EPYC)."]}}